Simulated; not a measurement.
{"formula": "Ag3(AsO4)2", "space_group": "P1", "property": "band gap", "method": {"name": "HSE06, without phonons or spin–orbit coupling", "program": "dft", "known_error": "We have no test on such magnets, and in our tests on 44 magnetic insulators of 3d metals HSE06 missed the measured gap by 0.7 eV on average."}, "notes": ["The least direct gap is taken within one spin.", "HSE06's band edges were sought on its k-mesh, at points where the ground state's bands lie at or near their edges, and where its own levels pointed to a narrower gap. So a place that symmetry doesn't fix is usually taken from those bands, and is only rough.", "Coordinates of k are in the reciprocal axes of the conventional cell.", "The remaining notes are on the crystal's structure and ground state.", "r²SCAN can choose the wrong magnetic order, or give one to a crystal that really has none."], "caution": "The crystal's structure or ground state is in some doubt; see the notes after the results.", "structure": {"cell": {"a": 5.747, "b": 5.919, "c": 5.991, "alpha": 93.48, "beta": 92.66, "gamma": 94.04}, "sites": [["Ag", "1a", 0, 0, 0], ["Ag", "1a", 0.2471, 0.498, 0.8554], ["Ag", "1a", 0.5368, 0.3061, 0.3469], ["As", "1a", 0.0194, 0.4906, 0.3498], ["As", "1a", 0.4885, 0.9954, 0.8379], ["O", "1a", 0.1635, 0.6516, 0.1699], ["O", "1a", 0.2289, 0.3699, 0.512], ["O", "1a", 0.2395, 0.8348, 0.739], ["O", "1a", 0.3398, 0.1864, 0.0182], ["O", "1a", 0.6438, 0.1478, 0.6695], ["O", "1a", 0.6567, 0.8373, 0.9934], ["O", "1a", 0.8155, 0.6024, 0.4977], ["O", "1a", 0.8583, 0.2631, 0.2013]], "relaxed_in": "r²SCAN", "starting_structure": "a calculated one from the Alexandria database"}, "values": {"band_gap_eV": 1.69, "gap_type": "between opposite spins", "valence_top_at": "near k = (0.4, 0.4, 0.18)", "conduction_bottom_at": "zone-boundary point k = (0, 0.5, −0.5)", "least_direct_gap_eV": 1.83, "least_direct_gap_at": "near k = (0.44, 0.38, 0.24)", "sizes_of_the_largest_moments_within_atomic_spheres_μB": {"Ag": 0.5, "O": 0.19}}, "ground_state": {"method": "r²SCAN", "program": "dft", "energy_above_hull_meV_per_atom": 115, "band_gap_eV": 0.42, "magnetic_order": "ferrimagnetic"}, "notes_on_the_results": {"notes": ["The valence top is in the majority spin, and the conduction bottom in the other.", "The remaining notes are on the crystal's structure and ground state.", "The crystal's relaxation moved far from the starting structure.", "The crystal's relaxation began in space group R3 with 13 atoms in the primitive cell, and didn't keep that symmetry.", "Another structure of this formula, one built by analogy with a form of Cu₃As₂O₈, in space group P2_1/c, lies 75 meV per atom below the crystal.", "Against the structure on which the magnetic orders were first compared, the lowest one's relaxation strains the crystal by up to 6.6% and shifts atoms by up to 0.53 Å."]}, "run_times": {"this_property": ["HSE06 single point with band energies (13 atoms, 36 k-points, bands at 9 k-points, spin-polarised): 48 s on 16 vCPUs (Intel Xeon)."]}}